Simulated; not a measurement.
{"material": "amorphous SiO₂/largely crystalline HfO₂ with an oxide layer of Nd, at 3.6×10¹⁴ cations/cm²", "family": "thinner and thicker dipole layers between amorphous silica and largely crystalline hafnia", "design": {"dopant": "Nd", "codopant": null, "share": 50, "cations": 4}, "added_cations_1e14_per_cm2": {"Nd": 3.63}, "method": "Learned potentials made this structure. NEP89 quenched the two films, and PET-MAD relaxed them, and then, with every mass set to 25 u, melted the middle of the stack at 5000 K, held it at 3200 K for 4.5 ps, cooled it to 1400 K in 9 ps and then to 100 K, and relaxed it. r²SCAN in our DFT code at 500 eV (PAW, Γ point, dipole correction) then relaxed it for up to 12 steps, towards 0.12 eV/Å. Atoms tagged 0 stayed where the potentials put them, and those tagged 2 moved as one body. The undoped stacks' and crystalline oxides' values were calculated beforehand in our DFT code, with the same PAW files. A threshold shift is the vacuum step of a blank, which is the same stack with a layer of HfO₂, less this stack's. The learned potential is poor for open 4f shells, so it melted La in place of Nd, and only the DFT relaxation tells the two apart. There Nd is trivalent, with its 4f electrons held in the core, so their levels are left out of the gap. The blank's layer has as many cations as this one. What HSE06 adds to the blank is taken from a blank with eight. No cell was tested for whether bonds still join the silica to the hafnia.", "check_against_measurements": "At this dose the method failed its check. With La, Al and Y, mean shifts from the blank were 0.165 V off, where predicting no shift gives 0.166, though the three came out in the measured order. From the stack with no layer, which wasn't the check's zero, they were 0.05 V off. The measured values were interpolated or scaled from other doses, and the other elements and quantities are unchecked at this one. No measured shift was compared for Nd.", "limits": "There is no silicon channel, gate metal or fixed charge, and the layer was put at the interface by hand. The potentials have no explicit long-range electrostatics. PET-MAD's energies favour large dipoles more than r²SCAN's do, so it probably exaggerates differences between layers. The slab's free faces can set its gap. The melt's height is fixed by an assumed volume for each oxide, which the added thickness mostly repeats.", "note": "This is one small glass. Its step scatters from glass to glass by 0.6 to 1.2 V, depending on the layer, so only the mean of many is a prediction. A state's shares are as our DFT code divides it among the atoms, and another division would give other shares.", "caution": "Some of these results are doubtful; see the notes after them.", "zero_of_the_shifts": "The blank only adds HfO₂ to HfO₂, which should shift nothing, yet its vacuum step lies 0.21 ± 0.05 V from that of the stack with no layer, for an unknown cause. So the zero of these shifts is unsure by about that much, and those from the blank were mostly more negative than the measured ones.", "threshold_shift_of_all_cells_V": {"mean": -0.3, "standard_error": 0.073, "cells": 127, "mean_from_the_stack_with_no_layer": -0.086}, "r2SCAN": {"vacuum_step_hafnia_less_silica_eV": -1.091, "slab_gap_eV": 3.998, "highest_filled_state_shares": {"Si": 0.01, "O": 0.95, "Hf": 0.04, "Nd": 0.01}, "lowest_empty_state_shares": {"Si": 0.0, "O": 0.38, "Hf": 0.61, "Nd": 0.0}, "threshold_shift_V": -0.454, "largest_force_left_eV_per_angstrom": 0.116, "dopants": {"Nd": {"effective_coordination_number": 5.55, "oxygen_bond_angstrom": 2.388, "share_of_its_oxygens_on_Si": 0.47, "share_of_its_oxygens_on_Hf": 0.68}}, "Si_O_Si_bridges": 41, "oxygens_on_one_Si": 14, "O_O_bonds": 0}, "structure_from_the_learned_potentials": {"cell_angstrom": [10.5, 10.5, 28.0], "elements": "Si O Si Si Si O O O O Si O O Si O O O O O Si O O Si O O Si Si O Si O Si O O O O Si O O Si O Si O O O Si Si O Si Si Si O Si O O O Si O O O O O O O O Si O O O O O Si O O O Hf Hf Hf Hf Hf Hf O Hf O Hf O O O O O Hf Hf O O O O Hf O O O Hf O O O O O Hf O O O O Hf Hf Hf Hf O O O O O O O O Hf O Hf O O O Hf O O O O Hf O O O O Hf O Hf O O Hf O O Nd O O O O Nd Nd O Nd", "tags": "1111011000111011111000110010011000100100011110010011110001100100001101111212212111112121222112222111121212112122121122111121122111221122222212221111111111", "positions_angstrom": [[10.093, 6.548, 11.502], [8.486, 4.08, 13.998], [7.247, 10.28, 10.537], [2.702, 7.968, 9.347], [8.864, 7.868, 6.362], [10.432, 2.838, 12.317], [2.046, 7.886, 10.817], [5.533, 2.681, 6.7], [7.373, 4.471, 6.06], [2.384, 2.802, 8.915], [4.572, 3.78, 15.105], [1.102, 3.03, 9.853], [5.915, 7.349, 13.75], [10.433, 10.126, 8.59], [8.402, 0.828, 9.789], [9.152, 3.79, 10.26], [9.685, 7.379, 10.162], [3.319, 1.633, 9.694], [8.231, 7.494, 9.428], [9.747, 3.645, 5.411], [7.304, 3.575, 8.504], [9.928, 2.061, 5.791], [5.233, 6.67, 12.416], [1.393, 7.355, 16.469], [4.35, 5.27, 8.82], [6.373, 3.944, 7.21], [3.471, 9.412, 9.402], [0.784, 9.171, 7.578], [3.167, 4.187, 8.7], [1.626, 8.419, 12.315], [0.276, 7.491, 12.608], [6.188, 0.344, 5.681], [8.029, 0.079, 7.526], [1.421, 7.861, 8.264], [0.144, 3.685, 10.975], [2.064, 2.247, 7.452], [4.922, 0.519, 8.033], [5.102, 5.13, 11.901], [10.311, 8.581, 6.441], [8.949, 4.845, 6.192], [3.718, 6.763, 8.899], [1.277, 9.949, 12.63], [8.998, 0.762, 14.362], [8.45, 4.575, 9.037], [4.292, 0.322, 9.471], [1.906, 10.106, 6.895], [2.13, 1.106, 6.319], [7.733, 5.225, 13.186], [5.07, 1.144, 6.533], [5.334, 5.141, 7.551], [3.282, 4.071, 14.17], [8.748, 5.953, 12.164], [5.657, 0.232, 10.381], [7.705, 5.943, 9.525], [7.746, 10.481, 5.92], [3.649, 1.097, 5.735], [9.071, 6.394, 5.687], [5.016, 5.012, 10.291], [4.989, 7.2, 15.086], [9.815, 1.931, 7.42], [0.899, 1.515, 5.32], [6.55, 4.433, 12.33], [9.45, 4.824, 7.749], [9.256, 0.728, 8.359], [8.181, 7.773, 7.847], [7.981, 8.925, 5.481], [2.527, 5.432, 14.727], [0.562, 5.25, 11.238], [8.751, 1.072, 5.203], [1.421, 7.904, 17.96], [7.393, 8.715, 10.074], [10.382, 8.465, 18.249], [2.755, 7.868, 13.306], [7.11, 9.22, 22.368], [7.299, 10.106, 14.815], [8.86, 6.636, 21.269], [5.358, 1.385, 21.266], [3.738, 5.65, 18.633], [5.358, 6.634, 21.27], [7.086, 6.244, 17.029], [5.776, 7.78, 17.198], [7.198, 3.473, 16.785], [7.133, 4.888, 18.545], [2.708, 9.522, 15.529], [1.857, 0.015, 22.737], [9.848, 5.831, 16.523], [0.113, 5.228, 20.789], [1.839, 6.703, 19.037], [0.109, 9.223, 22.368], [1.858, 6.635, 21.273], [0.105, 10.477, 20.784], [7.449, 8.612, 18.208], [10.295, 3.192, 16.445], [3.607, 10.472, 20.782], [0.109, 3.971, 22.37], [7.11, 2.498, 20.978], [1.856, 2.821, 22.794], [5.504, 9.551, 16.075], [8.808, 2.132, 17.249], [10.404, 0.662, 16.877], [8.744, 6.223, 19.055], [8.86, 8.072, 22.795], [1.88, 1.402, 19.094], [5.358, 0.013, 22.739], [6.799, 10.394, 18.691], [0.11, 7.753, 20.978], [6.368, 1.498, 14.376], [4.004, 1.594, 16.886], [8.857, 0.014, 22.743], [3.797, 10.094, 17.036], [8.86, 1.385, 21.268], [3.609, 9.221, 22.367], [0.353, 0.012, 18.62], [1.858, 8.075, 22.797], [5.058, 4.033, 18.443], [8.302, 8.641, 15.723], [7.111, 10.471, 20.783], [3.608, 7.747, 20.981], [5.366, 1.395, 19.185], [7.188, 0.841, 16.878], [7.644, 0.027, 12.052], [5.747, 2.456, 15.929], [0.108, 2.505, 20.975], [3.66, 2.478, 18.697], [3.878, 4.37, 12.647], [7.11, 7.748, 20.979], [8.856, 5.263, 22.74], [2.958, 7.42, 15.173], [8.883, 0.846, 19.017], [2.162, 9.341, 18.232], [5.359, 2.821, 22.792], [3.605, 5.22, 20.787], [8.853, 7.402, 17.174], [5.533, 6.481, 19.121], [7.106, 5.222, 20.784], [3.608, 2.498, 20.979], [5.357, 5.262, 22.742], [3.607, 3.969, 22.37], [8.86, 2.822, 22.796], [1.856, 1.387, 21.264], [2.501, 4.077, 18.284], [5.359, 8.072, 22.793], [7.109, 3.969, 22.368], [1.858, 5.264, 22.749], [7.156, 6.365, 14.127], [0.175, 4.58, 14.712], [2.107, 2.948, 14.245], [3.83, 7.084, 17.235], [5.033, 9.304, 18.49], [8.676, 3.501, 18.768], [0.138, 4.681, 18.418], [8.112, 2.116, 12.59], [6.395, 8.844, 13.559], [0.842, 0.752, 14.424]]}, "structure_after_r2SCAN": {"cell_angstrom": [10.5, 10.5, 28.0], "elements": "Si O Si Si Si O O O O Si O O Si O O O O O Si O O Si O O Si Si O Si O Si O O O O Si O O Si O Si O O O Si Si O Si Si Si O Si O O O Si O O O O O O O O Si O O O O O Si O O O Hf Hf Hf Hf Hf Hf O Hf O Hf O O O O O Hf Hf O O O O Hf O O O Hf O O O O O Hf O O O O Hf Hf Hf Hf O O O O O O O O Hf O Hf O O O Hf O O O O Hf O O O O Hf O Hf O O Hf O O Nd O O O O Nd Nd O Nd", "tags": "1111011000111011111000110010011000100100011110010011110001100100001101111212212111112121222112222111121212112122121122111121122111221122222212221111111111", "positions_angstrom": [[10.23, 6.631, 11.429], [8.614, 4.097, 13.921], [7.259, 10.309, 10.574], [2.713, 7.978, 9.316], [8.864, 7.868, 6.362], [10.594, 3.042, 12.3], [1.988, 7.902, 10.739], [5.533, 2.681, 6.7], [7.373, 4.471, 6.06], [2.384, 2.802, 8.915], [4.757, 3.919, 14.964], [1.078, 3.01, 9.799], [6.034, 7.364, 13.532], [10.433, 10.126, 8.59], [8.413, 0.852, 9.8], [9.183, 3.803, 10.255], [9.716, 7.489, 10.149], [3.319, 1.636, 9.697], [8.251, 7.531, 9.436], [9.747, 3.645, 5.411], [7.304, 3.575, 8.504], [9.928, 2.061, 5.791], [5.326, 6.63, 12.253], [1.557, 7.565, 16.21], [4.35, 5.27, 8.82], [6.373, 3.944, 7.21], [3.498, 9.413, 9.403], [0.784, 9.171, 7.578], [3.167, 4.187, 8.7], [1.695, 8.496, 12.235], [0.407, 7.493, 12.609], [6.188, 0.344, 5.681], [8.029, 0.079, 7.526], [1.421, 7.861, 8.264], [0.217, 3.795, 10.898], [2.064, 2.247, 7.452], [4.922, 0.519, 8.033], [5.239, 5.079, 11.799], [10.311, 8.581, 6.441], [8.949, 4.845, 6.192], [3.718, 6.763, 8.899], [1.307, 10.007, 12.509], [9.22, 0.967, 14.099], [8.449, 4.586, 9.035], [4.305, 0.331, 9.479], [1.906, 10.106, 6.895], [2.13, 1.106, 6.319], [7.875, 5.233, 13.095], [5.07, 1.144, 6.533], [5.334, 5.141, 7.551], [3.438, 4.151, 14.063], [8.947, 5.929, 12.11], [5.673, 0.258, 10.398], [7.756, 5.968, 9.554], [7.746, 10.481, 5.92], [3.649, 1.097, 5.735], [9.071, 6.394, 5.687], [5.12, 4.948, 10.204], [5.147, 7.295, 14.887], [9.815, 1.931, 7.42], [0.899, 1.515, 5.32], [6.717, 4.427, 12.21], [9.45, 4.824, 7.749], [9.256, 0.728, 8.359], [8.181, 7.773, 7.847], [7.981, 8.925, 5.481], [2.674, 5.543, 14.533], [0.685, 5.354, 11.019], [8.751, 1.072, 5.203], [1.648, 8.122, 17.698], [7.412, 8.749, 10.095], [10.614, 8.694, 17.967], [2.945, 7.999, 13.093], [7.39, 9.44, 22.032], [7.468, 10.205, 14.339], [9.14, 6.855, 20.934], [5.638, 1.604, 20.931], [3.98, 5.849, 18.329], [5.638, 6.853, 20.935], [7.366, 6.466, 16.714], [6.028, 7.966, 16.917], [7.449, 3.684, 16.533], [7.419, 5.106, 18.221], [2.925, 9.691, 15.254], [2.137, 0.234, 22.402], [10.081, 6.006, 16.158], [0.393, 5.447, 20.454], [2.06, 6.899, 18.736], [0.389, 9.442, 22.033], [2.138, 6.854, 20.938], [0.385, 10.696, 20.449], [7.731, 8.836, 17.825], [10.59, 3.382, 16.232], [3.887, 10.691, 20.447], [0.389, 4.19, 22.035], [7.39, 2.717, 20.643], [2.136, 3.04, 22.459], [5.763, 9.726, 15.736], [9.062, 2.354, 16.975], [10.667, 0.832, 16.555], [9.04, 6.449, 18.705], [9.14, 8.291, 22.46], [2.157, 1.601, 18.764], [5.638, 0.232, 22.404], [7.067, 10.599, 18.364], [0.39, 7.972, 20.643], [6.588, 1.676, 14.09], [4.267, 1.746, 16.596], [9.137, 0.233, 22.408], [4.05, 10.259, 16.729], [9.14, 1.604, 20.933], [3.889, 9.44, 22.032], [0.624, 0.224, 18.309], [2.138, 8.294, 22.462], [5.301, 4.254, 18.115], [8.541, 8.822, 15.305], [7.391, 10.69, 20.448], [3.888, 7.966, 20.646], [5.642, 1.621, 18.858], [7.423, 1.082, 16.603], [7.703, 0.1, 12.082], [6.031, 2.598, 15.692], [0.388, 2.724, 20.64], [3.915, 2.693, 18.364], [4.009, 4.322, 12.516], [7.39, 7.967, 20.644], [9.136, 5.482, 22.405], [3.129, 7.556, 14.96], [9.165, 1.078, 18.701], [2.416, 9.539, 17.954], [5.639, 3.04, 22.457], [3.885, 5.439, 20.452], [9.13, 7.626, 16.788], [5.8, 6.688, 18.783], [7.386, 5.441, 20.449], [3.888, 2.717, 20.644], [5.637, 5.481, 22.407], [3.887, 4.188, 22.035], [9.14, 3.041, 22.461], [2.136, 1.606, 20.929], [2.725, 4.298, 18.006], [5.639, 8.291, 22.458], [7.389, 4.188, 22.033], [2.138, 5.483, 22.414], [7.264, 6.4, 13.962], [0.362, 4.658, 14.443], [2.262, 3.038, 14.157], [4.017, 7.358, 16.997], [5.318, 9.513, 18.176], [8.979, 3.736, 18.476], [0.385, 4.938, 18.071], [8.322, 2.254, 12.435], [6.492, 8.835, 13.235], [1.03, 0.918, 14.259]]}, "notes_on_the_results": {"known_limit": "Where our DFT code holds a lanthanide's 4f shell in the core, it uses pslibrary's PAW files with an added f projector. That projector was set by agreement with VASP, so a repeat in VASP isn't wholly independent. "}, "run_times": ["melt and quench of 2 cells with the learned potential PET-MAD, 64 runs (154 atoms): 2,499 to 5,071 s each on 4 vCPUs (AMD EPYC, Intel Xeon).", "r²SCAN relaxation in our DFT code, 127 runs (154 atoms): 107 to 627 s each on 16 vCPUs (AMD EPYC, Intel Xeon).", "HSE06 single point in our DFT code, 4 runs (154 atoms): 523 to 857 s each on 16 vCPUs (AMD EPYC, Intel Xeon)."]}